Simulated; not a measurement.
{"property": "adsorption energy", "adsorbate": "EtOH", "adsorbate_name": "ethanol", "adsorbate_formula": "C2H6O", "surface": "α-cristobalite SiO₂(101) with 4.9 single silanols per nm²", "series": ["Adsorption of water and the alcohols, ROH, on α-cristobalite SiO₂(101) with 4.9 single silanols per nm², changing the group R", "Adsorption of ethyl compounds, EtX, on α-cristobalite SiO₂(101) with 4.9 single silanols per nm², changing the head group X", "Adsorption of EtOH on hydroxylated crystalline oxides, changing the oxide", "Adsorption of EtOH on hydroxylated SiO₂, changing its form and face", "Adsorption of EtOH on the metals, nitrides and oxides that meet in selective deposition, changing the surface", "Adsorption of EtOH on α-cristobalite SiO₂(101), changing how the surface is ended"], "definition": "The energy of the slab with one adsorbate, less those of the relaxed clean slab and the free adsorbate, so that a negative one means binding. It has no zero-point, thermal or spin–orbit term.", "method": "Plane-wave PAW DFT, with a dipole correction and Gaussian smearing of 0.01 eV, extrapolated to none. r²SCAN+rVV10 relaxed the slabs at a cutoff of 570 eV with the Γ point. rev-vdW-DF2, RPBE-D3, HSE06-D3 and ωB97M-V are self-consistent single points on those structures, at 510 eV (570 for ωB97M-V). D3 is the dftd3 library's, with zero damping for RPBE and Becke–Johnson damping for HSE06. The free adsorbate is in a box, at Γ, relaxed from a conformer that the learned potential OrbMol chose. The DFT code's cutoffs are the middle of a smooth edge, and its single points have its search for lower electronic states. The slab's runs have no spin, and that with the adsorbate was tested for a magnetic state.", "slab": "The slab was cut from the bulk crystal, with two sheets of tetrahedra. Its lowest layers are held at the bulk's places, and their cut bonds are capped with H. Its top was annealed with the learned potential PET-MAD-S 1.6, and r²SCAN+rVV10 then chose among several forms. Its cell has 64 O, 32 Si and 16 H, and one adsorbate on one side, which is 0.61 per nm².", "search": "The learned potential PET-MAD with D3 proposed poses from 80 starts and 48 further moves. DFT took a few steps in 10 trials, and went on to relax 4. The search was for the whole molecule, and didn't look for its reactions, whose products may lie much lower. Starts were put in contact, so a barrier may lie between the gas and a structure here.", "known_errors": "Against 14 measured energies of small molecules on hydroxylated silica, r²SCAN+rVV10 failed our check. It missed them by 0.51 eV on average (95% of their mean), mostly binding too strongly, and changes between like cases by 0.30 eV (326%). The other methods' errors in the energies were 83% in rev-vdW-DF2, 78% in RPBE-D3, 101% in HSE06-D3 and 93% in ωB97M-V. All but one of those cases set a powder against the best site of a small patch of glass, which has deep hollows and strained Si. They leave out additions across a Si–O bond, by a rule made after the first results. On quartz, the one crystal, r²SCAN+rVV10's error was 5%. In 76 adsorptions of molecules on silicon and, less often, its oxide and nitride, mostly weak ones, the mean differences from our values corrected to CCSD(T) were 8% (0.05 eV) for r²SCAN+rVV10, 10% for rev-vdW-DF2, 12% for ωB97M-V, 15% for RPBE-D3 and 17% for HSE06-D3. In 70 random cases, two searches that were at least as thorough as this one differed by over 0.05 eV in five (by up to 1.2 eV, or about 50%), and in a sixth only one of them found a minimum with the molecule whole. So a lower structure is missed in a few per cent or more. In 25 cases, 1.3 to 2 times the area moved the energy by 0.02 eV on average (1%), and 0.19 at most. In 27 cases on nine crystalline faces, a slab half as thick again moved it by 0.01 eV on average (1%) and 0.08 at most, but on rutile TiO₂(110) the thickness moved it by up to 0.3 eV (12%).", "adsorption_energy_eV": {"r²SCAN+rVV10": -0.87, "rev-vdW-DF2": -0.82, "RPBE-D3": -0.72, "HSE06-D3": -0.84, "ωB97M-V": -0.81}, "agreement": "The 5 functionals agree on the sign. They span 0.15 eV, or 17% of r²SCAN+rVV10's value.", "log10_of_the_desorption_rate_per_s": {"about": "Only an estimate, which takes the binding energy for the barrier. Its prefactor of 1e16 per second is assumed, and could be off by two or three powers of ten. Each 0.1 eV of error in the energy is about another, and r²SCAN+rVV10 mostly binds too strongly, so the true rate is probably higher, and may lie outside the range. A reaction may come first.", "150 °C": {"r²SCAN+rVV10": 6, "range_over_the_functionals": [6, 7]}, "300 °C": {"r²SCAN+rVV10": 8, "range_over_the_functionals": [8, 10]}}, "in_r²SCAN+rVV10": {"geometry": {"about": "A bond here is a distance within 0.4 Å of the sum of two covalent radii, or 0.3 Å with H.", "binding": "No atom of it is within bonding distance of the surface. It donates 1 hydrogen bond and accepts 2 hydrogen bonds.", "hydrogen_bonds_ang": [{"surface O–H···O": 1.72}, {"surface O–H···O": 1.81}, {"adsorbate O–H···O": 1.83}], "height_of_its_lowest_O_over_the_outermost_O_ang": 1.11, "its_most_changed_bonds_free_and_adsorbed_ang": {"C–O": [[1.426, 1.444]], "O–H": [[0.96, 0.977]]}, "largest_move_in_the_slab_but_for_H_ang": {"O": 0.5}, "shortest_distance_to_its_periodic_images_ang": 9.68}, "parts_of_the_energy_eV": {"straining_the_slab": 0.26, "straining_the_adsorbate": 0.02, "joining_the_two_in_those_shapes": -1.15}, "rVV10's_term_within_the_whole_eV": -0.14, "bader_charges_e": {"net_on_the_adsorbate's_atoms": 0.04, "at_its_closest_bonds_before_and_after": {"surface H (which had bonds to 1 O)": [0.62, 0.65], "adsorbate O (which had bonds to 1 C and 1 H)": [-1.11, -1.18], "adsorbate H (which had bonds to 1 O)": [0.56, 0.63], "surface O (which had bonds to 1 H and 1 Si)": [-1.45, -1.45]}}, "dipole_of_the_free_adsorbate_debye": 1.54, "shift_of_the_vacuum_level_on_adsorption_eV": -0.44, "other_relaxed_structures": [{"binding": "No atom of it is within bonding distance of the surface. It accepts 1 hydrogen bond.", "energy_from_the_same_zero_eV": -0.7}], "structure": {"about": "In Å, from the slab's nearest atom, with z along the outward normal.", "cell_ang": [[12.857, 0.0, 0.0], [-2.052, 12.692, 0.0], [0.0, 0.0, 29.0]], "adsorbate": ["C -0.71 1.04 2.70", "C 0.69 0.62 2.33", "O 0.95 1.04 0.97", "H -1.43 0.59 2.02", "H -0.81 2.12 2.65", "H -0.94 0.72 3.71", "H 1.43 1.07 2.99", "H 0.80 -0.47 2.38", "H 1.83 0.72 0.70"], "nearest_atoms_of_the_slab": ["H 0.00 0.00 0.00", "H 0.02 2.43 0.30", "O 3.23 -0.15 -0.11", "H 3.28 -1.11 -0.06", "O -0.60 -0.65 -0.41", "O 2.15 1.39 -1.92", "O -0.62 3.06 -0.10", "Si 3.47 0.53 -1.58", "H -2.89 2.63 -0.16", "O 4.74 1.52 -1.50", "Si 0.94 1.35 -3.01", "Si -0.29 3.72 -1.54"]}}, "orbital_levels_from_the_vacuum_eV": {"about": "A thin slab's edges differ from a thick crystal's, and may be those of either face. An empty level within 1.2 eV of the vacuum is left out.", "r²SCAN+rVV10": {"clean_slab_over_the_whole_zone": {"highest_filled": -8.31, "lowest_empty": -1.59}, "free_adsorbate": {"highest_filled": -6.51}, "with_the_adsorbate_on_the_mesh": {"highest_filled": -7.5, "shares_of_those_on_the_adsorbate": [0.84]}}, "HSE06": {"clean_slab_over_the_whole_zone": {"highest_filled": -9.17, "lowest_empty": -1.4}, "free_adsorbate": {"highest_filled": -7.46}, "with_the_adsorbate_on_the_mesh": {"highest_filled": -8.38, "shares_of_those_on_the_adsorbate": [0.85]}}}, "runs_below": "They are those on the slab with its adsorbate, and any that ran out of memory. The references' had like inputs, and are left out with their warnings. The first steps were stopped after six on purpose, which the DFT code can call a failure.", "run_times": ["search for poses with the learned potential PET-MAD-S 1.6.0 and D3 (121 atoms): 1,135 s on 16 vCPUs (AMD EPYC).", "r²SCAN+rVV10 first steps from several poses in the DFT code, 3 runs (121 atoms): 119 to 256 s each on 8 vCPUs (AMD EPYC).", "r²SCAN+rVV10 relaxation, 4 runs (121 atoms): 49 to 197 s each on 8 vCPUs (AMD EPYC).", "r²SCAN+rVV10 single point, 3 runs (121 atoms): 81 to 148 s each on 8 vCPUs (AMD EPYC, Intel Xeon).", "rev-vdW-DF2 and RPBE single points (121 atoms): 31 s on 8 vCPUs (AMD EPYC).", "HSE06 single point (121 atoms): 21 s on one H200.", "ωB97M-V single point (121 atoms): 22 s on one H200."]}